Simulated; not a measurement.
{"film": "amorphous InGaZnO₄", "defect": "two H in an oxygen vacancy", "series": "Pairs of H in oxygen vacancies in amorphous InGaZnO₄, from site to site", "method": "Plane-wave PAW DFT in our DFT code, at the one k-point (¼, ¼, ¼) and at the film's own fixed lattice. r²SCAN found the structures, with the middle of a smooth cutoff at 330 eV in the searches and then at 540 eV. HSE06, DD-PBE0 and HISS are single points at those structures, at 510 eV. DD-PBE0 has 1/ε∞ = 0.276 of exact exchange, by the film's calculated ε∞, and HISS is a double range-separated hybrid. An even number of electrons was relaxed without spin, and then tested for a lower magnetic state in r²SCAN, but in the hybrids only at saddles with a narrow gap. \"HSE06, relaxed\" is no single point, but has each structure converged again in HSE06. At each charge DFT relaxed starting structures about the site, and for a full shell that stayed there a learned potential proposed more. The lowest form at the site was taken, which needn't be the lowest in the cell. Where hops were searched, it then settled, step by step, into any lower minimum that it reaches with its electrons kept, either over less than 0.2 eV or, if that minimum is no hop away, by a way no higher than its lowest hop. Values are for the settled form unless they say otherwise. At charge 0 only forms with both H on metals were searched, and others may lie lower. At +2, which was searched less widely, the pair is H₂, or one H on metal with a hydroxyl near it. A formation energy has the Fermi level at the conduction edge, counts O from ½O₂ and H from ½H₂ at rest, and has Kumagai and Oba's correction for a charge's images. A level (q/q′) is the Fermi level at which those charges tie. Levels are counted from the same method's conduction edge in the perfect cell, with its atoms at rest, so a negative one is in the gap and a positive one in the band. That edge is at Γ, from a 2×2×2 mesh. Electrons that spread over more than a quarter of the atoms are the band's, and give no value. Atoms' shares and charges, lengths and harmonic wavenumbers are r²SCAN's. A free energy adds the ideal gas and three modes for each atom that comes or goes, and no other change in the film's vibrations or edges. To see whether the glass itself had relaxed, each full shell's form was undone, with any missing O put back in the best of up to 25 holes. A form one hop away wasn't, and may include such a gain. It's the end of one of the lowest few hops, and others may end lower. In, Ga and Zn count as bonded to O within 2.65, 2.35 and 2.5 Å, and to H within 2.45, 2.2 and 2.25. A bond to O is broken or made if it passes that by 0.15 Å on both sides. Coordinates are in Å from the O, the vacant site, the H or the middle of two H.", "film's_making": "The film is modelled by 8 cubic, periodic and stoichiometric cells of 168 atoms, with no surface and no hydrogen of their own. A learned potential cooled each from a melt, at 10 K/ps from 1,900 to 700 K, at no pressure. r²SCAN relaxed the cells to zero pressure, though a cube keeps a shear stress of about 1 GPa, and aged them: it put a vacancy (neutral, and +2) or a proton at each O, or a hydride beside each metal atom, relaxed, undid that and relaxed again, and kept any form that was over 0.04 eV lower with no O–O or metal–metal bond. A wider search can still find lower ones. A sputtered or ALD film isn't made so, and its structure may differ.", "known_errors": "At 34 sites r²SCAN's search was repeated with twice the effort and another seed. Of their 60 forms, 49 kept their energy within 0.05 eV. Seven came out lower, by up to 0.4 eV (about 30% of r²SCAN's gap), and four higher, by up to 0.75. Forms in five compositions were relaxed again in cells eight times as large, in r²SCAN at the lower cutoff and with no new search. Some bare vacancies then gave their electrons to the band, and fell by 0.4 to 1.5 eV (30% of r²SCAN's gap or more), so the small cell can hold forms that a film wouldn't. They were all three neutral ones whose filled level lay within 0.3 eV of the conduction edge, three of 13 from there to 0.7, and seven of nine at +1 within 0.6, but none of 13 deeper forms. With electrons kept at the defect, 39 levels moved by 0.05 eV (root mean square; 4% of that gap), and 81 formation energies by 0.06, but 20 others, in which more than five atoms move over 0.5 Å, by 0.18 (15%). At the same structures, 16 r²SCAN levels differed in VASP by 0.04 eV, and 40 formation energies by 0.07 (root mean squares; 3 and 5% of the gap). From each method's conduction edge, 29 levels lay on average 0.57 eV higher in r²SCAN than in the RPA with G₀W₀'s edge, and 0.40 higher in HSE06 (19 and 14% of G₀W₀'s gap). DD-PBE0's and HISS's differed from the RPA's by 2 and 5% of it (root mean squares), though their gaps are 17% wider.", "lab_check": "We found no measured thermodynamic level or formation energy of this defect in an amorphous film, so those and their trends with composition are unchecked. HSE06's gap of amorphous InGaZnO₄ is 21% under measured ones, and DD-PBE0's and HISS's are 8 to 9% over.", "cell": {"atoms": "In24 Ga24 Zn24 O96", "side_Å": 12.93, "film's_density_g/cm³": 5.84}, "site": "cell 2, site 136 (GaZn2), an O that was chosen at random, apart from its cell's others", "that_O_in_the_perfect_film": {"its_metals_(and_how_many_O_each_has)": "Ga at 1.83 Å (4 O), Zn at 1.93 Å (4 O), Zn at 1.96 Å (4 O)", "Bader_charge_e": -1.29, "electron's_potential_energy_over_the_mean_at_O_eV": 0.13, "atoms_within_3.5_Å_xyz": "O 0.00 0.00 0.00; Ga 0.55 -0.22 -1.73; Zn 0.73 -1.44 1.06; Zn -1.72 0.61 0.72; O 1.42 -1.90 -1.74; O -0.40 -2.96 0.06; O 1.98 0.83 -2.27; O -0.70 -0.39 -3.04; O -3.03 -0.86 -0.35; O 0.61 2.61 1.87; O -1.88 0.91 2.60; O 0.61 -1.49 2.95; Zn -2.15 -2.43 -1.00; O -2.95 1.82 -0.26; O 2.73 -1.93 1.01"}, "cell's_gap_eV": {"r²SCAN": 1.43, "HSE06": 2.58, "DD-PBE0": 3.53, "HISS": 3.49, "HSE06, relaxed": 2.64}, "calculated_static_permittivity_in_the_correction": 13.1, "charges": [{"charge": "+2", "starting_structures": "31", "hydrogen_is": "H₂", "hydrogen": [{"nearest_O_Å": 2.722, "its_metals": "Zn at 2.18 Å (4 O)", "other_H_Å": 0.758, "Bader_charge_e": -0.01}, {"nearest_O_Å": 2.653, "other_H_Å": 0.758, "Bader_charge_e": 0.02}], "from_the_chosen_site_Å": 0.35, "film's_change": {"furthest_move": "Zn by 2.10 Å", "move_over_0.5_Å": "3 Zn, 2 Ga and 8 O", "bonds_broken": "1 Ga–O and 4 Zn–O", "bonds_made": "1 In–O, 4 Ga–O and 6 Zn–O"}, "atoms_within_3.5_Å_xyz": "H -0.10 -0.29 -0.22; H 0.10 0.29 0.22; Zn 1.67 -1.39 0.41; Zn -2.72 0.35 0.80; O 1.76 -1.84 -1.58; O 0.59 2.56 1.51; O -0.59 -2.96 -0.37; O 2.64 0.09 1.58; O -1.89 0.76 2.44; O -3.19 -0.97 -0.74", "H's_wavenumbers_cm⁻¹": [4167, 648, 347, 318, 270, 119], "formation_energy_eV": {"r²SCAN": 2.29, "HSE06": 2.75, "DD-PBE0": 3.55, "HISS": 3.72, "HSE06, relaxed": 2.82}, "of_which_the_images'_correction_in_r²SCAN_eV": 0.27, "to_add_for_a_free_energy_eV": {"note": "Those two gases can't be in equilibrium together. In H₂, water sets a far lower potential for O, which wasn't calculated."}}, {"charge": "+1", "starting_structures": "3, of which 1 gave electrons to the conduction band", "hydrogen_is": "two H on metals", "hydrogen": [{"nearest_O_Å": 2.658, "its_metals": "Zn at 1.67 Å (2 O), Zn at 1.75 Å (4 O)", "other_H_Å": 1.797, "Bader_charge_e": -0.24}, {"nearest_O_Å": 2.927, "its_metals": "Zn at 1.62 Å (2 O)", "other_H_Å": 1.797, "Bader_charge_e": -0.17}], "from_the_chosen_site_Å": 0.52, "film's_change": {"furthest_move": "Ga by 1.76 Å", "move_over_0.5_Å": "2 Ga, 4 Zn and 8 O", "bonds_broken": "5 Zn–O", "bonds_made": "1 In–O, 2 Ga–O and 4 Zn–O"}, "formation_energy_eV": {"r²SCAN": 4.03, "HSE06": 4.5, "DD-PBE0": 4.9, "HISS": 5.05, "HSE06, relaxed": 4.47}, "of_which_the_images'_correction_in_r²SCAN_eV": 0.06}, {"charge": "0", "starting_structures": "39", "hydrogen_is": "two H on metals", "hydrogen": [{"nearest_O_Å": 2.684, "its_metals": "Zn at 1.63 Å (2 O), Zn at 1.65 Å (4 O)", "other_H_Å": 2.636, "Bader_charge_e": -0.43}, {"nearest_O_Å": 2.845, "its_metals": "Zn at 1.69 Å (3 O), Zn at 1.70 Å (2 O)", "other_H_Å": 2.636, "Bader_charge_e": -0.42}], "from_the_chosen_site_Å": 0.74, "film's_change": {"furthest_move": "Ga by 1.82 Å", "move_over_0.5_Å": "3 Ga, 5 Zn and 13 O", "bonds_broken": "6 Zn–O", "bonds_made": "1 In–O, 2 Ga–O and 5 Zn–O"}, "atoms_within_3.5_Å_xyz": "Zn 0.22 -0.98 0.18; H -1.20 -0.24 0.48; H 1.20 0.24 -0.48; Zn -2.49 0.79 0.47; O -0.65 -2.59 -0.82; O 0.99 -1.95 1.79; Zn 2.41 1.17 -1.22; O 0.51 2.84 1.17; O -2.13 1.53 2.27; O 2.96 0.61 1.72", "H's_wavenumbers_cm⁻¹": [1913, 1594, 630, 608, 514, 405], "formation_energy_eV": {"r²SCAN": 2.86, "HSE06": 2.95, "DD-PBE0": 2.93, "HISS": 3.1}, "to_add_for_a_free_energy_eV": {"note": "Those two gases can't be in equilibrium together. In H₂, water sets a far lower potential for O, which wasn't calculated."}}], "level_(+2/0)_from_the_conduction_edge_eV": {"r²SCAN": 0.28, "HSE06": 0.1, "DD-PBE0": -0.31, "HISS": -0.31}, "stable_charge_at_the_conduction_edge,_before_any_hop": {"r²SCAN": "+2", "HSE06": "+2", "DD-PBE0": "0", "HISS": "0"}, "those_methods_agree_on_it": false, "formation_energy_of_this_site's_vacancy_with_no_H,_before_any_settling_elsewhere,_by_charge_eV": {"+2": {"r²SCAN": 2.44, "HSE06": 2.8, "DD-PBE0": 3.6, "HISS": 3.8, "HSE06, relaxed": 2.88}, "0": {"r²SCAN": 3.41, "HSE06": 3.41, "DD-PBE0": 3.42, "HISS": 3.7, "HSE06, relaxed": 3.39}}, "energy_of_filling_it_from_H₂,_for_each_H,_with_electrons_at_the_conduction_edge_eV": {"from charge 0 to 0": {"r²SCAN": -0.27, "HSE06": -0.23, "DD-PBE0": -0.25, "HISS": -0.3}, "from charge +2 to 0": {"r²SCAN": 0.21, "HSE06": 0.08, "DD-PBE0": -0.34, "HISS": -0.35}}, "notes": ["At charge +2, the film doesn't go back once the defect is undone, but in r²SCAN stays 0.12 eV over where it began.", "At charge 0, relaxing in HSE06 led to another structure, with a move of 0.7 Å, so that has no value.", "At charge 0, the film doesn't go back once the defect is undone, but in r²SCAN stays 0.44 eV over where it began."], "note_on_the_runs": "A run of rough relaxations has up to four, with the time of all and the steps of the longest.", "run_times": ["rough r²SCAN relaxations of a search, in our DFT code, 19 runs (168 to 169 atoms): 65 to 611 s each on 4 vCPUs (AMD EPYC).", "relaxations with a learned potential, and not DFT, 2 runs (169 atoms): 6 s each on one shared H100.", "rough r²SCAN relaxations of a search, in our DFT code, 18 runs (168 to 169 atoms): 42 to 668 s each on 8 vCPUs (AMD EPYC).", "r²SCAN relaxation and single point, in our DFT code, 6 runs (168 to 169 atoms): 148 to 298 s each on 8 vCPUs (AMD EPYC).", "single points in HSE06, DD-PBE0, HISS, with the search for lower states, in our DFT code, 3 runs (169 atoms): 38 to 173 s each on one H200.", "HSE06 relaxation and single point, in our DFT code, 4 runs (168 to 169 atoms): 21 to 57 s each on one H200.", "r²SCAN force constants by finite differences, in our DFT code, 3 runs (168 to 169 atoms): 248 to 408 s each on 8 vCPUs (AMD EPYC).", "the molecule O₂ in each method, in our DFT code (2 atoms): 231 s on 8 vCPUs (AMD EPYC).", "the molecule H₂ in each method, in our DFT code (2 atoms): 114 s on 8 vCPUs (AMD EPYC).", "single points in HSE06, DD-PBE0, HISS, with the search for lower states, in our DFT code (168 atoms): 45 s on one H100.", "single points in r²SCAN, HSE06, DD-PBE0, HISS, with the search for lower states, in our DFT code (168 atoms): 114 s on one H200.", "single points in HSE06, with the search for lower states, in our DFT code (168 atoms): 34 s on one H200."]}